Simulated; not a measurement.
{"formula": "Al2TiCl8", "space_group": "P2_1/c", "property": "relaxed structure and formation energy", "method": {"name": "r²SCAN+U+rVV10 (U = 1.4 eV on Ti)", "program": "dft", "known_error": "On oxides and halides with a U in our tests, it missed measured formation enthalpies by 0.03 eV per atom and volumes by 2% on average. Its competing phases and elements may have used any of our builds. Put on one zero, their energies agreed within 0.13 meV per atom in nine of ten, but about one magnetic run in fifty ended in another state."}, "notes": ["The hull is built from a list of measured and predicted phases of these elements, in the same method. Most of those were relaxed by a learned potential and then loosely by DFT, which in a few left the potential's cell as it was.", "The energies of the metals with a U, and of O₂, F₂ and Cl₂, each have a shift that is fitted to measured formation enthalpies.", "A label such as Cl1 counts that element's sites, in the structure's order.", "The formation energy is relative to fcc Al, Ti's fitted energy and Cl₂'s fitted energy.", "Its gap is called direct or indirect in the zone of the magnetic cell, which is twice as large as the crystal's primitive cell and folds its bands.", "In our tests on five chlorides and bromides, the gap in r²SCAN with a U was up to 1.5 eV too narrow.", "r²SCAN+U+rVV10 can choose the wrong magnetic order, or give one to a crystal that really has none."], "caution": "Some of these results are doubtful; see the notes after them.", "structure": {"cell": {"a": 5.976, "b": 7.565, "c": 12.585, "beta": 93.39}, "sites": [["Al", "4e", 0.3885, 0.2416, 0.4094], ["Ti", "2a", 0, 0, 0], ["Cl", "4e", 0.2433, 0.0193, 0.839], ["Cl", "4e", 0.2682, 0.2421, 0.0691], ["Cl", "4e", 0.2479, 0.7492, 0.5861], ["Cl", "4e", 0.2735, 0.0113, 0.3315]], "relaxed_in": "r²SCAN+U+rVV10 (U = 1.4 eV on Ti)", "before_relaxation": {"source": "a calculated one from the Materials Project", "space_group": "P2_1/c", "cell": {"a": 6.054, "b": 7.837, "c": 14.224, "beta": 93.54}, "sites": [["Al", "4e", 0.3783, 0.2494, 0.4109], ["Ti", "2a", 0, 0, 0], ["Cl", "4e", 0.2241, 0.0173, 0.8534], ["Cl", "4e", 0.2533, 0.2466, 0.0523], ["Cl", "4e", 0.2595, 0.7258, 0.5799], ["Cl", "4e", 0.2925, 0.0276, 0.3338]]}}, "values": {"formation_energy_eV_per_atom": -1.781, "energy_above_hull_meV_per_atom": 21, "band_gap_eV": 2.48, "gap_is_direct": true, "least_direct_gap_eV": 2.48, "density_g_per_cm3": 2.25, "volume_Å3_per_atom": 25.82, "magnetic_order": "antiferromagnetic", "kind_of_order_is_decided_in_this_method": true, "net_moment_μB_per_formula_unit": 0.0, "dimensions_of_bonding": 1, "is_polar": false, "nearest_neighbours_Å": {"Al–Cl": 2.1, "Ti–Cl": 2.55}, "neighbours": {"Al": "4 Cl (1 at 2.10, 2 at 2.17 and 1 at 2.18 Å) [AlCl₄ tetrahedron, angles 101 to 113°]", "Ti": "6 Cl (2 at 2.55, 2 at 2.57 and 2 at 2.60 Å) [TiCl₆ octahedron, angles 82 to 98°]", "Cl1": "1 Al at 2.17 Å and 1 Ti at 2.57 Å (Al–Cl–Ti 88°)", "Cl2": "1 Al at 2.18 Å and 1 Ti at 2.55 Å (Al–Cl–Ti 88°)", "Cl3": "1 Al at 2.17 Å and 1 Ti at 2.60 Å (Al–Cl–Ti 125°)", "Cl4": "1 Al at 2.10 Å"}, "shortest_distances_of_other_pairs_Å": {"Al–Ti": 3.29}, "lowest_mixture_of_other_formulas": [{"formula": "AlCl3", "space_group": "C2/m", "share_of_atoms": 0.727, "formation_energy_eV_per_atom": -1.772, "structure_is_from": "the Materials Project"}, {"formula": "TiCl2", "space_group": "P-3m1", "share_of_atoms": 0.273, "formation_energy_eV_per_atom": -1.881, "structure_is_from": "the Materials Project"}], "energy_above_that_mixture_meV_per_atom": 21}, "measured": ["Measured on TiAl2Cl8 (C2/c): volume 26.76 Å³/atom (diffraction)."], "notes_on_the_results": {"notes": ["DFT reaches this structure both by itself and after a learned potential has taken the relaxation's first steps. No distortion of lower symmetry was looked for, except any that an order of spins or orbitals brings, so the crystal may be unstable against one.", "Through its 4 Cl, Al shares an edge with 1 Ti, and a corner with 1 Ti. Through its 6 Cl, Ti shares edges with 2 Al, and corners with 2 Al.", "The strongest bonds, judged by their lengths, form chains, and the shortest contact between those is Cl–Cl at 3.58 Å.", "Another structure of this formula, a measured one (COD 1535665) in space group C2/c, is level with the crystal, and has nearly the same volume.", "Occupations of the d shells' natural orbitals, out of 1 for each spin, with U = 1.4 eV on Ti: Ti, majority 0.99, 0.97, 0.14, 0.13, 0.04 and minority 0.13, 0.12, 0.04, 0.03 × 2.", "The electrons with a U may settle in several states, and this is the lowest that a search found in this cell."]}, "run_times": {"relaxation_and_ground_state": ["The learned potential PET-MAD, first guess at the structure, which DFT may not use (22 atoms): 18 s on 4 vCPUs (AMD EPYC).", "r²SCAN+U+rVV10 single point, 19 runs (spin-polarised): from 11 s (22 atoms, 16 k-points) to 39 s (44 atoms, 24 k-points, light settings) on 16 vCPUs, summing to 6.0 min.", "r²SCAN+U+rVV10 single point (22 atoms, 16 k-points, light settings): 12 s on 4 vCPUs (AMD EPYC).", "r²SCAN+U+rVV10 search for the lowest filling of the orbitals, 2 runs (22 atoms, 4 k-points, spin-polarised, light settings): 2.8 to 2.9 min each on 4 vCPUs (AMD EPYC).", "r²SCAN+U+rVV10 search for the lowest filling of the orbitals (44 atoms, 3 k-points, spin-polarised, light settings): 53 s on 16 vCPUs (AMD EPYC).", "r²SCAN+U+rVV10 relaxation, 7 runs (spin-polarised): from 17 s (22 atoms, 12 k-points, 2 steps) to 91 s (44 atoms, 48 k-points, 2 steps) on 16 vCPUs (AMD EPYC), summing to 4.7 min.", "r²SCAN+U+rVV10 single point with band energies, 2 runs (44 atoms, 48 k-points, spin-polarised): 1.8 min (bands at 27 k-points) and 2.7 min (bands at 56 k-points) on 16 vCPUs (AMD EPYC).", "Together these used 4.7 vCPU-hours."]}}